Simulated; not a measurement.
{"material": "amorphous B₅₈Si₃₅Al₇ oxide", "family": "silicate glasses and oxynitrides", "design": {"base": "B", "second": "Si", "second_percent": 35, "third": "Al", "third_percent": 7, "fourth": null, "fourth_percent": 0, "nitrogen": 0}, "nominal_atomic_percent": {"Al": 2.62, "B": 21.68, "O": 62.62, "Si": 13.08}, "method": "One cell of this glass, which learned potentials quenched from the melt and DFT then relaxed. One cell's values scatter about the glass's. Springs kept the hot anions from pairing. So fast a quench leaves more disorder than a real glass has, and the composition may really crystallise or unmix. VASP then calculated the cells in r²SCAN+rVV10 at one k-point, without spin. A cell counts as relaxed if no force is over 0.15 eV/Å. A learned potential proposes how the ions follow a strain or a field, and directions in which it slides are pinned. That can leave one cell's modulus a fifth too high. The moduli are Voigt's averages, an upper bound. Neighbours are counted within 1.32 times the cation's usual distance to its three nearest anions, and their means are over the cations. The mean bond length averages each kind of bond's median. The formation energy is from the elements' crystals and molecules, whose runs had their own cutoff and k-meshes, with no correction. The electrons' responses are plain r²SCAN's. The spectrum is of independent electrons on a finer mesh, with the empty bands raised by HSE06's shift. Tauc's line is fitted where α is 30,000 to 200,000 per cm, and no gap is given where it ends well below the cells' lowest transitions. The index is at 633 nm, from ε∞ in a finite field, with that spectrum's dispersion.", "check_against_measurements": {"summary": "Against measurements on dense films and bulk glasses of oxides and oxynitrides, this method's mean error, and its root-mean-square error in a change, were: density 1% low and 5% (45 cases); Young's modulus 18% low and 21% (29 cases); index 1% high and 3% (34 cases); dielectric constant κ 3% low and 37% (76 cases); Tauc gap 13% low and 23% (31 cases, and 1 with no value). Over amorphous materials of all sorts, they were 1% high and 2% for 50 bond lengths, and 1% high and 13% for 53 coordination numbers. No formation energy or thermal conductivity was compared.", "properties": {"density": {"bar": "met", "least_change_taken_as_resolved": "12%"}, "Young's modulus": {"bar": "missed, with an error in a change of 21% (23% among films), against a bar of 11% and 64% for predicting no change", "least_change_taken_as_resolved": "26%"}, "refractive index": {"bar": "missed, with an error in a change of 4.1% among films, against a bar of 3.5% and 19% for predicting no change", "least_change_taken_as_resolved": "7%"}, "dielectric constant κ": {"bar": "missed, with an error in a change of 37% (45% among films), against a bar of 15% and 90% for predicting no change", "least_change_taken_as_resolved": "57%"}, "Tauc gap": {"bar": "missed, with an error in a change of 23%, against a bar of 9% and 39% for predicting no change", "least_change_taken_as_resolved": "26%"}, "mean bond length": {"bar": "missed, with an error in a change of 2.7% among films, against a bar of 2% and 22% for predicting no change", "least_change_taken_as_resolved": "4%"}, "mean coordination number": {"bar": "missed, with an error in a change of 13% (15% among films), against a bar of 10% and 69% for predicting no change", "least_change_taken_as_resolved": "17%"}}}, "atoms_in_the_cell": {"Al": 2, "B": 22, "O": 62, "Si": 13}, "density_g_per_cm3": 2.159, "youngs_modulus_gpa": 38.039, "mean_coordination": 3.405, "mean_bond_length_angstrom": 1.495, "formation_energy_ev_per_atom": -2.705, "bulk_modulus_gpa": 30.68, "shear_modulus_gpa": 14.706, "failures": [], "structure_from_the_learned_potential": {"cubic_cell_side_angstrom": 10.816, "positions_angstrom": {"Al": [[5.74, 0.83, 3.729], [5.459, 8.245, 3.765]], "B": [[7.5, 3.04, 4.025], [1.666, 2.246, 1.902], [3.351, 5.031, 3.66], [8.41, 3.595, 0.022], [8.983, 1.353, 9.933], [8.069, 6.376, 6.386], [5.939, 5.533, 7.338], [0.016, 6.701, 1.406], [6.001, 9.959, 5.874], [2.669, 7.359, 3.903], [10.751, 2.639, 7.231], [4.038, 7.182, 7.846], [9.69, 0.372, 7.648], [4.317, 3.318, 10.5], [4.768, 0.381, 7.633], [0.554, 4.625, 5.619], [2.191, 9.282, 2.991], [4.146, 5.687, 0.316], [8.779, 7.751, 0.552], [9.714, 10.288, 3.887], [9.183, 4.588, 4.884], [4.166, 1.496, 1.35]], "O": [[4.658, 6.03, 7.467], [4.669, 8.203, 8.48], [9.641, 10.396, 2.53], [2.981, 3.797, 4.116], [8.833, 9.49, 4.548], [1.65, 5.368, 5.979], [3.204, 6.613, 0.623], [9.187, 9.02, 0.306], [5.693, 8.701, 2.117], [5.444, 1.564, 7.669], [3.706, 3.163, 6.593], [2.929, 1.692, 1.807], [7.214, 1.737, 3.773], [5.014, 0.498, 2.006], [10.462, 5.082, 4.732], [1.602, 8.205, 3.614], [8.331, 5.202, 5.749], [6.37, 6.817, 4.22], [2.783, 9.088, 1.762], [0.124, 5.992, 7.951], [3.916, 10.779, 8.621], [10.765, 4.947, 10.37], [7.304, 10.591, 1.194], [3.84, 7.935, 4.262], [7.611, 7.295, 0.028], [9.525, 0.81, 0.253], [2.688, 8.846, 10.075], [4.556, 5.282, 3.078], [10.688, 0.116, 4.586], [5.156, 9.759, 10.587], [6.075, 4.17, 7.322], [4.552, 1.709, 4.529], [8.327, 2.54, 9.977], [7.097, 9.512, 6.505], [0.31, 3.386, 6.171], [8.803, 3.445, 4.247], [2.238, 10.51, 3.528], [0.869, 1.86, 2.919], [9.597, 9.943, 7.083], [7.578, 4.627, 10.525], [4.411, 3.445, 9.172], [4.716, 2.133, 0.299], [2.045, 4.78, 8.607], [10.648, 3.216, 8.476], [10.47, 1.32, 7.049], [6.97, 6.41, 7.209], [6.522, 4.012, 4.063], [0.401, 5.486, 1.934], [9.291, 3.619, 1.095], [8.992, 0.625, 8.784], [3.87, 4.35, 0.456], [6.898, 5.579, 1.995], [1.185, 3.135, 0.995], [2.451, 6.039, 3.708], [9.482, 6.902, 1.356], [5.904, 9.94, 4.462], [5.374, 6.089, 10.687], [2.059, 1.604, 5.257], [0.838, 7.616, 0.82], [2.674, 7.242, 7.615], [8.825, 7.506, 6.246], [4.917, 10.387, 6.545]], "Si": [[1.245, 0.817, 4.116], [8.632, 9.097, 6.114], [6.133, 5.438, 3.41], [4.901, 3.096, 7.683], [0.429, 4.668, 8.898], [5.812, 9.984, 1.205], [6.882, 5.899, 0.427], [8.919, 10.397, 1.097], [4.076, 9.38, 9.437], [10.796, 4.227, 1.008], [3.361, 2.573, 5.116], [2.388, 8.002, 0.617], [1.731, 5.946, 7.47]]}}, "structure_relaxed_by_dft": {"cubic_cell_side_angstrom": 10.825, "positions_angstrom": {"Al": [[5.733, 0.821, 3.731], [5.463, 8.245, 3.761]], "B": [[7.508, 3.034, 4.008], [1.668, 2.254, 1.907], [3.359, 5.028, 3.658], [8.408, 3.61, 0.004], [8.971, 1.357, 9.941], [8.096, 6.37, 6.381], [5.963, 5.535, 7.349], [0.004, 6.717, 1.422], [5.998, 9.953, 5.871], [2.671, 7.359, 3.914], [10.768, 2.63, 7.244], [4.052, 7.192, 7.849], [9.691, 0.364, 7.664], [4.323, 3.324, 10.513], [4.768, 0.379, 7.64], [0.563, 4.608, 5.61], [2.182, 9.292, 3.009], [4.142, 5.698, 0.321], [8.781, 7.78, 0.562], [9.715, 10.304, 3.891], [9.205, 4.585, 4.861], [4.166, 1.495, 1.354]], "O": [[4.685, 6.046, 7.465], [4.67, 8.214, 8.502], [9.648, 10.41, 2.533], [2.999, 3.791, 4.119], [8.833, 9.503, 4.551], [1.667, 5.34, 5.985], [3.207, 6.63, 0.634], [9.197, 9.047, 0.308], [5.692, 8.702, 2.114], [5.452, 1.56, 7.675], [3.72, 3.166, 6.604], [2.921, 1.677, 1.794], [7.21, 1.728, 3.769], [5.014, 0.495, 2.015], [10.487, 5.076, 4.719], [1.603, 8.211, 3.64], [8.353, 5.198, 5.733], [6.375, 6.817, 4.219], [2.777, 9.091, 1.78], [0.137, 5.988, 7.945], [3.905, 10.785, 8.622], [10.783, 4.961, 10.378], [7.306, 10.595, 1.199], [3.849, 7.933, 4.265], [7.614, 7.318, 0.031], [9.514, 0.832, 0.263], [2.684, 8.857, 10.092], [4.561, 5.286, 3.067], [10.688, 0.132, 4.591], [5.148, 9.785, 10.599], [6.089, 4.168, 7.346], [4.556, 1.702, 4.542], [8.313, 2.548, 9.972], [7.089, 9.479, 6.49], [0.288, 3.38, 6.17], [8.815, 3.445, 4.213], [2.222, 10.522, 3.542], [0.885, 1.888, 2.946], [9.581, 9.949, 7.085], [7.591, 4.655, 10.511], [4.407, 3.436, 9.182], [4.731, 2.148, 0.32], [2.07, 4.801, 8.625], [10.693, 3.217, 8.489], [10.479, 1.312, 7.07], [7.005, 6.401, 7.217], [6.53, 4.011, 4.043], [0.384, 5.495, 1.942], [9.292, 3.633, 1.077], [8.995, 0.616, 8.801], [3.862, 4.359, 0.45], [6.901, 5.583, 1.982], [1.177, 3.144, 1.002], [2.456, 6.036, 3.712], [9.478, 6.935, 1.384], [5.891, 9.946, 4.456], [5.373, 6.095, 10.701], [2.062, 1.608, 5.28], [0.833, 7.622, 0.824], [2.687, 7.243, 7.602], [8.849, 7.503, 6.237], [4.928, 10.392, 6.555]], "Si": [[1.241, 0.829, 4.137], [8.634, 9.091, 6.113], [6.14, 5.441, 3.397], [4.913, 3.094, 7.698], [0.449, 4.676, 8.911], [5.811, 9.992, 1.209], [6.888, 5.916, 0.416], [8.924, 10.419, 1.104], [4.07, 9.394, 9.449], [10.799, 4.239, 1.01], [3.369, 2.572, 5.13], [2.382, 8.013, 0.627], [1.743, 5.947, 7.466]]}}, "run_times": ["melt and quench on the learned potential PET-MAD-S 1.6 (with VASP's single points, to correct its pressure), 6 runs (99 atoms): 4,042 to 4,708 s each on 4 vCPUs (AMD EPYC).", "r²SCAN+rVV10 relaxation in VASP, 6 runs (99 atoms): 222 to 1,326 s each on 16 vCPUs (AMD EPYC, Intel Xeon).", "r²SCAN response to a field in VASP, 4 runs (99 atoms): 1,326 to 1,464 s each on 16 vCPUs (AMD EPYC).", "r²SCAN+rVV10 force constants in VASP, 4 runs (99 atoms): 348 to 759 s each on 16 vCPUs (AMD EPYC, Intel Xeon).", "r²SCAN+rVV10 elastic constants in VASP, 6 runs (99 atoms): 585 to 1,079 s each on 16 vCPUs (AMD EPYC, Intel Xeon).", "HSE06 levels in VASP, 4 runs (99 atoms): 91 to 177 s each on 16 vCPUs (AMD EPYC, Intel Xeon).", "r²SCAN optical spectrum in VASP, 4 runs (99 atoms): 394 to 546 s each on 16 vCPUs (AMD EPYC).", "r²SCAN response to a field in VASP (again, by damped steps, as the Born charges had missed their sum rule) (99 atoms): 2,325 s on 16 vCPUs (AMD EPYC)."]}